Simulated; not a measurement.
{"formula": "SrSnS3", "space_group": "R-3", "property": "orbital make-up of the electronic states", "method": {"name": "r²SCAN+rVV10, with Löwdin's projections of the states", "program": "our DFT code", "known_error": "In our tests on 61 crystals, our DFT code and VASP agreed within 0.05 eV on a centre and 1 point on a share nine times in ten, but another choice of orbitals often changes a share by 10 to 60% of itself, and typically moves a centre by 0.1 eV, or by 0.3 for an early metal's d and 0.7 for a metal's p."}, "notes": ["Our DFT code projects the states on free atoms' orbitals, made orthogonal by Löwdin's method, and our own script averages over energy, so counts and shares are approximate.", "A shell's centre is the mean energy of the middle 80% of its filled states, over all its element's atoms, and its marks are the means around their 10% and 90% points. Its count includes its share of the bonds, so a formally empty shell has one too.", "Energies are from the valence-band top, and states are counted down to −17 eV. A shell may have gaps between its marks, so its centre is a mean and needn't be a level. Weight in a distant band can pull a mark far out, and the centre too.", "The shares of the highest filled and the lowest empty state are means over any states that are degenerate with them. Those within 0.3 eV can differ, since a flatter band nearby can outweigh that state.", "The rest of the states lies in shells that aren't named, such as most elements' outer s, or in no orbital, as between the atoms. Most metals' empty p shells aren't projected on, so their neighbours' counts and shares take in part of that weight.", "The empty d shell of Sr is projected on for the shares, and not for the counts.", "The d shell of Sr is wide enough to take in part of the neighbours' states, so its weight in the filled states can be too high.", "These states are calculated without spin–orbit coupling, which would split Sn 5p.", "The remaining notes are on the crystal's structure and ground state.", "The gap in r²SCAN+rVV10 is typically 20 to 30% too narrow, by our tests."], "caution": "The crystal's structure or ground state is in some doubt; see the notes after the results.", "structure": {"cell": {"a": 6.787, "c": 19.294}, "sites": [["Sr", "6c", 0, 0, 0.1381], ["Sn", "6c", 0, 0, 0.3393], ["S", "18f", 0.0118, 0.3946, 0.9233]], "relaxed_in": "r²SCAN+rVV10", "starting_structure": "a calculated one from the Alexandria database"}, "values": {"filled_shells": {"Sn 5s": {"electrons_per_atom": 1.2, "centre_eV": -7.48, "lower_mark_eV": -12.8, "upper_mark_eV": -5.2}, "Sn 5p": {"electrons_per_atom": 2.0, "centre_eV": null, "lower_mark_eV": null, "upper_mark_eV": -1.9}, "S 3p": {"electrons_per_atom": 4.9, "centre_eV": -1.5, "lower_mark_eV": -4.2, "upper_mark_eV": -0.2}}, "shares_within_0.3_eV_of_the_valence_band_top_percent": {"S 3p": 95, "Sr 4d": 2, "the rest": 2}, "shares_within_0.3_eV_of_the_conduction_band_bottom_percent": {"S 3p": 42, "Sn 5s": 35, "Sr 4d": 13, "Sn 5p": 1, "the rest": 9}, "shares_of_the_highest_filled_state_percent": {"S 3p": 98, "the rest": 2}, "shares_of_the_lowest_empty_state_percent": {"Sn 5s": 34, "S 3p": 30, "Sr 4d": 2, "the rest": 34}}, "ground_state": {"method": "r²SCAN+rVV10", "program": "our DFT code", "energy_above_hull_meV_per_atom": 99, "magnetic_order": "none"}, "notes_on_the_results": {"notes": ["Part of Sn 5p lies far down, among the s bands, which pull its lower mark down to −11.9 eV, and can pull its centre too, which comes out at −5.49 eV, so neither is given as a value.", "The remaining notes are on the crystal's structure and ground state.", "The crystal lies 99 meV per atom above another structure of this formula, one from the Materials Project in space group Pnma."]}, "run_times": {"this_property": ["Our DFT code, r²SCAN+rVV10 single point with density of states, 2 runs (10 atoms, 5×5×5 k-mesh, 10×10×10 k-mesh for the density of states): 27 to 35 s each on 16 vCPUs (Intel Xeon).", "Of these, the runs added for the analysis of the shells (methods run: r²SCAN+rVV10) used 7.2 vCPU-minutes.", "Of these, the runs added for the analysis of the band edges (methods run: r²SCAN+rVV10) used 9.3 vCPU-minutes.", "A calculation may also rest on runs that weren't added for it."]}}